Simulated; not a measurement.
{"formula": "Ag5AsS5", "space_group": "C2/m", "property": "Bader charges", "method": {"name": "r²SCAN, with Bader's analysis of the density", "program": "our DFT code", "known_error": "In our tests on over 100 crystals, our DFT code's and VASP's mean charges of an element differed by 0.01 e in the median, and by about 0.3 e at most, in perchlorates, where our DFT code's match a calculation with all the electrons."}, "notes": ["Sites are numbered by element in the order of the structure's list, and are given only where an element's atoms differ by 0.05 e or more.", "A Bader charge is not an oxidation state: in a salt it's usually smaller, and in an alloy it also counts how the atoms share the space.", "Our own script averages the atoms' charges, and gives any maximum of the density on a bond between two like atoms of a non-metal or metalloid to those atoms.", "Electrons between the atoms, as in an electride, count as an atom's unless the density has a maximum there."], "values": {"mean_charges_e": {"Ag": 0.48, "As": 0.89, "S": -0.65}, "charges_of_unlike_sites_e": {"S1": -0.62, "S2": -0.67, "S3": -0.65}, "mean_basin_volumes_Å3": {"Ag": 19.1, "As": 14.9, "S": 20.3}}, "structure": {"cell": {"a": 11.963, "b": 5.081, "c": 7.331, "beta": 107.88}, "sites": [["Ag", "2a", 0, 0, 0], ["Ag", "4i", 0.3387, 0, 0.6791], ["Ag", "4i", 0.3471, 0, 0.1526], ["As", "2c", 0, 0, 0.5], ["S", "2d", 0, 0.5, 0.5], ["S", "4i", 0.1475, 0, 0.3168], ["S", "4i", 0.1649, 0, 0.8255]], "relaxed_in": "r²SCAN", "starting_structure": "a calculated one from the Alexandria database"}, "ground_state": {"method": "r²SCAN", "program": "our DFT code", "energy_above_hull_meV_per_atom": 96, "magnetic_order": "none"}, "run_times": {"this_property": ["Our DFT code, r²SCAN single point with Bader charges (11 atoms, 450 k-points): 18 s on 16 vCPUs (AMD EPYC)."]}}